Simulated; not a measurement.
{"formula": "La3BeVS7", "space_group": "P6_3", "property": "surface energy and band edges", "of": {"face": "(0 0 0 1)", "terminations": ["Be, with 3 S at 0.77 Å and 3 S at 2.17 Å beneath it as cut", "S, with V at 0.22 Å and 3 La at 1.42 Å beneath it as cut"]}, "method": {"name": "r²SCAN on a slab", "program": "dft"}, "notes": ["The cut isn't flat, but goes round some atoms.", "The slab's two sides differ, so its energy and stress are their means, and any pair of numbers is in the order of the terminations.", "The slab is bare and stoichiometric. A learned potential (PET-OMat) chose its cut.", "The remaining notes are on the crystal's structure and ground state.", "r²SCAN can choose the wrong magnetic order, or give one to a crystal that really has none."], "caution": "Some of these results are doubtful; see the notes after them.", "structure": {"cell": {"a": 10.167, "c": 6.007}, "sites": [["La", "6c", 0.1419, 0.3908, 0], ["Be", "2b", "1/3", "2/3", 0.4137], ["V", "2a", 0, 0, 0.3001], ["S", "2b", "1/3", "2/3", 0.7634], ["S", "6c", 0.0799, 0.218, 0.5529], ["S", "6c", 0.1119, 0.5916, 0.2856]], "relaxed_in": "r²SCAN", "starting_structure": "a calculated one from the Materials Project", "slab": {"atoms": 72, "thickness_A": 18.0, "surface_cell": {"a": 10.15, "b": 10.17, "gamma": 119.9}}}, "values": {"mean_surface_energy_J_per_m2": null, "ionisation_energy_eV": null, "electron_affinity_eV": null}, "ground_state": {"method": "r²SCAN", "program": "dft", "energy_above_hull_meV_per_atom": 27, "magnetic_order": "ferromagnetic", "kind_of_order_is_decided_in_this_method": false}, "notes_on_the_results": {"notes": ["As cut, the slab seems to have an electric field inside, from a polar cut or from charge that passes between its sides, and it wasn't relaxed. Another termination of this face needn't have one. Such a field tilts a slab's levels, and makes its energy depend on its thickness. So its figures are unreliable, and none is given as a value.", "The cut breaks 10.1 La–S (2.97 to 3.67 Å), 3.4 V–S (2.43 to 2.46 Å) and 2.2 Be–S (2.10 Å) bonds per nm², besides 1.1 V–V (3.00 Å) contacts, for the two new faces together.", "The remaining notes are on the crystal's structure and ground state.", "The magnetic order is undecided, since the lowest states are too close to rank with confidence.", "A distortion to a lower symmetry shifts atoms by up to 0.02 Å, which is averaged out in the structure that is given.", "Calculated moments can open a gap as narrow as this crystal's in one that is really a metal, as r²SCAN's do in TaSe₂, though a real gap may also be wider."], "on_the_method": {"known_error": "None applies, since it gives no value."}}, "run_times": {"this_property": ["The learned potential PET-OMat, first guess at the structure, which DFT may not use (24 atoms): 10 s on 4 vCPUs (AMD EPYC).", "The learned potential PET-OMat, screening and relaxations of candidate slabs, 5 runs: from 74 s (at most 96 atoms, 1 face) to 5.7 min (at most 96 atoms, 12 faces) on 16 vCPUs, summing to 15 min.", "r²SCAN single point, 19 runs (spin-polarised): from 30 s (24 atoms, 54 k-points) to 18 min (72 atoms, 36 k-points, cell with vacuum) on 16 vCPUs (AMD EPYC), summing to 84 min.", "r²SCAN single point, 3 runs (spin-polarised, cell with vacuum): from 14 min to 26 min (both of those: 96 atoms, 36 k-points) on 32 vCPUs, summing to 59 min.", "r²SCAN relaxation in a fixed cell, 6 runs (spin-polarised, cell with vacuum): from 4.8 min (48 atoms, 12 k-points, 11 steps) to 16 min (72 atoms, 8 k-points, 12 steps) on 16 vCPUs, summing to 54 min.", "r²SCAN relaxation in a fixed cell (96 atoms, 18 k-points, spin-polarised, cell with vacuum, 7 steps): 16 min on 32 vCPUs (Intel Xeon).", "r²SCAN single point with band energies, 3 runs (spin-polarised): from 37 s (24 atoms, 45 k-points, bands at 1 k-point) to 6.8 min (96 atoms, 10 k-points, bands at 14 k-points, cell with vacuum) on 16 vCPUs (AMD EPYC), summing to 12 min.", "r²SCAN single point with band energies (24 atoms, 12 k-points, bands at 1 k-point, spin-polarised): 30 s on 4 vCPUs (Intel Xeon).", "HSE06 single point with band energies (24 atoms, 12 k-points, bands at 7 k-points, spin-polarised): 3.3 min on 16 vCPUs (AMD EPYC).", "HSE06 single point, 2 runs (spin-polarised, cell with vacuum): 16 min (48 atoms, 6 k-points) and 42 min (72 atoms, 3 k-points) on 16 vCPUs (Intel Xeon).", "HSE06 single point (72 atoms, 8 k-points, spin-polarised, cell with vacuum): 27 min on 32 vCPUs (Intel Xeon).", "Together these used 115 vCPU-hours.", "These runs were for 5 cuts of its faces together."]}}